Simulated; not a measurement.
{"formula": "La2Cu15Al2", "space_group": "R-3m", "property": "orbital make-up of the electronic states", "method": {"name": "r²SCAN, with Löwdin's projections of the states", "program": "our DFT code", "known_error": "In our tests on 61 crystals, our DFT code and VASP agreed within 0.05 eV on a centre and 1 point on a share nine times in ten, but another choice of orbitals often changes a share by 10 to 60% of itself, and typically moves a centre by 0.1 eV, or by 0.3 for an early metal's d and 0.7 for a metal's p."}, "notes": ["Our DFT code projects the states on free atoms' orbitals, made orthogonal by Löwdin's method, and our own script averages over energy, so counts and shares are approximate.", "A shell's centre is the mean energy of the middle 80% of its filled states, over all its element's atoms, and its marks are the means around their 10% and 90% points. Its count includes its share of the bonds, so a formally empty shell has one too.", "Energies are from the Fermi level, and states are counted down to −12 eV, or −17 for La 5d and Al 3p. A shell may have gaps between its marks, so its centre is a mean and needn't be a level. Weight in a distant band can pull a mark far out, and the centre too.", "Densities of states are of both spins, and are converged to about 5%, except beside narrow peaks and in dips. Those at the Fermi level are averaged over about 0.1 eV, so beside a steep edge they take in its tail.", "The rest of the states lies in shells that aren't named, such as most elements' outer s, or in no orbital, as between the atoms. Most metals' empty p shells aren't projected on, so their neighbours' counts and shares take in part of that weight.", "The d shell of La is wide enough to take in part of the neighbours' states, so its weight in the filled states and at the Fermi level can be too high.", "The f shell of La is empty in the free atom, so its count is mixed in from other states, and its weight in the filled states and at the Fermi level depends much on the projection."], "values": {"filled_shells": {"La 5d": {"electrons_per_atom": 2.5, "centre_eV": -2.59, "lower_mark_eV": -5.5, "upper_mark_eV": -0.2}, "La 4f": {"electrons_per_atom": 0.2, "centre_eV": -2.27, "lower_mark_eV": -4.4, "upper_mark_eV": -0.3}, "Cu 3d": {"electrons_per_atom": 9.7, "centre_eV": -3.19, "lower_mark_eV": -4.5, "upper_mark_eV": -2.1}, "Al 3p": {"electrons_per_atom": 2.6, "centre_eV": -3.89, "lower_mark_eV": -7.3, "upper_mark_eV": -0.4}}, "states_at_the_fermi_level_per_eV_per_atom": 0.55, "mean_states_per_eV_per_atom_in_ranges_from_the_fermi_level": {"−1.5 to 0 eV": 0.42, "−0.3 to 0 eV": 0.54, "0 to 0.3 eV": 0.54, "0 to 1.5 eV": 0.43}, "shares_at_the_fermi_level_percent": {"La 5d": 25, "Cu 3d": 22, "Al 3p": 14, "La 4f": 2, "the rest": 37}, "states_at_the_fermi_level_per_eV_per_atom_of_its_element": {"La 5d": 1.34, "La 4f": 0.082, "Cu 3d": 0.15, "Al 3p": 0.75}}, "structure": {"cell": {"a": 8.61, "c": 12.73}, "sites": [["La", "6c", 0, 0, 0.3525], ["Cu", "9d", 0.5, 0, 0.5], ["Cu", "18f", 0.2885, 0, 0], ["Cu", "18h", 0.1629, 0.8371, 0.1796], ["Al", "6c", 0, 0, 0.1021]], "relaxed_in": "r²SCAN", "starting_structure": "a calculated one from the Alexandria database"}, "ground_state": {"method": "r²SCAN", "program": "our DFT code", "energy_above_hull_meV_per_atom": 48, "magnetic_order": "none"}, "notes_on_the_results": {"notes": ["Within 1.5 eV of the Fermi level the density of states, per eV and atom and averaged over about 0.1 eV, is highest (0.57) at −0.05 eV. Within 1.5 eV of the Fermi level it is lowest (0.28) at −0.70 eV."]}, "run_times": {"this_property": ["Our DFT code, r²SCAN single point with density of states (19 atoms, 6×6×6 k-mesh, 10×10×10 k-mesh for the density of states): 86 s on 16 vCPUs (Intel Xeon)."]}}